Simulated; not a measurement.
{"formula": "BaIrGa", "space_group": "P6_3/mmc", "property": "electric field gradients and quadrupole couplings", "method": {"name": "r²SCAN", "program": "dft", "known_error": "These runs use's own PAW data, which differ from the ground state's."}, "notes": ["The gradients are for atoms at rest. Vzz is the tensor's principal value of largest size. A coupling is the size of eQVzz/h, for the isotope's tabulated quadrupole moment Q (Stone, IAEA, INDC(NDS)-0833, 2021).", "Spin–orbit coupling is left out, which can move the gradients at and beside Ir. In our tests it moved some heavy elements' by next to nothing, and Bi's in Bi₂Se₃ by over half."], "caution": "Some of these results are doubtful; see the notes after them.", "structure": {"cell": {"a": 4.279, "c": 9.798}, "sites": [["Ba", "2a", 0, 0, 0], ["Ir", "2c", "1/3", "2/3", 0.25], ["Ga", "2d", "1/3", "2/3", 0.75]], "relaxed_in": "r²SCAN", "starting_structure": "a calculated one from the Alexandria database"}, "values": {"sites": {"Ba": {"Vzz_1e21_V_per_m2": -16.0, "asymmetry": 0.0, "isotope": "137Ba", "quadrupole_coupling_size_MHz": 91.1, "highest_NQR_line_MHz": 45.5}, "Ir": {"Vzz_1e21_V_per_m2": 13.9, "asymmetry": 0.0, "Vzz_axis": "along c", "isotope": "191Ir", "quadrupole_coupling_size_MHz": 275, "highest_NQR_line_MHz": 138}, "Ga": {"Vzz_1e21_V_per_m2": 12.6, "asymmetry": 0.0, "isotope": "69Ga", "quadrupole_coupling_size_MHz": 52.1, "highest_NQR_line_MHz": 26.0}}}, "ground_state": {"method": "r²SCAN", "program": "dft", "energy_above_hull_meV_per_atom": 61, "magnetic_order": "none"}, "notes_on_the_results": {"notes": ["By Löwdin's projections in the DFT code, Ir's d orbitals hold 8.23 electrons, and dxy + dx²−y² − (dxz + dyz)/2 − dz² is −0.20, with z along the axis of Vzz. These counts move charge from anions to cations, so they compare only between sites with like neighbours, and to about 0.03 electron. A positive imbalance makes Vzz more positive, but uneven p orbitals, which aren't counted, often outweigh it.", "The gradient at Ir is less sure than the known error says.", "At Ba and Ga, a coarser mesh of k-points may change the gradient by up to a quarter, or by 0.04 × 10²¹ V/m² where it is small.", "The remaining notes are on the crystal's structure and ground state.", "Another structure of this formula, one from Alexandria in space group P4/nmm, lies 52 meV per atom below the crystal."]}, "run_times": {"this_property": ["r²SCAN single point with electric field gradients (6 atoms, 3,249 k-points): 21 s on 4 vCPUs (Intel Xeon).", "r²SCAN single point with electric field gradients on a coarser k-mesh as a check (6 atoms, 1,575 k-points): 33 s on 4 vCPUs (Intel Xeon).", "r²SCAN single point (6 atoms, 720 k-points): 17 s on 4 vCPUs (Intel Xeon).", "Together these used 4.7 vCPU-minutes."]}}